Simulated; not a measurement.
{"formula": "BaInSi", "space_group": "P6_3/mmc", "property": "relaxed structure and formation energy", "method": {"name": "r²SCAN", "program": "dft", "known_error": "On alloys and other crystals with few anions or none in our tests, it missed measured formation enthalpies by 0.05 eV per atom and volumes by 1.5% on average. Its competing phases and elements may have used any of our builds. Put on one zero, their energies agreed within 0.13 meV per atom in nine of ten, but about one magnetic run in fifty ended in another state."}, "notes": ["A learned potential took the relaxation's first steps, and DFT finished it. No distortion of lower symmetry was looked for, except any that an order of spins or orbitals brings, so the crystal may be unstable against one.", "The hull is built from a list of measured and predicted phases of these elements, in the same method. Most of those were relaxed by a learned potential and then loosely by DFT, which in a few left the potential's cell as it was.", "The states at the Fermi level are averaged over about 0.1 eV.", "A label such as Ba1 counts that element's sites, in the structure's order.", "The formation energy is relative to bcc Ba, tetragonal In and diamond Si."], "values": {"formation_energy_eV_per_atom": -0.486, "energy_above_hull_meV_per_atom": 70, "cohesive_energy_eV_per_atom": 3.52, "band_gap_eV": 0.0, "states_at_fermi_level_per_eV_per_atom": 0.48, "unenhanced_sommerfeld_coefficient_mJ_per_K2_per_mol_of_atoms": 1.14, "density_g_per_cm3": 5.06, "volume_Å3_per_atom": 30.65, "magnetic_order": "none", "dimensions_of_bonding": 3, "is_polar": false, "nearest_neighbours_Å": {"In–Si": 2.66, "Ba–Si": 3.49, "Ba–In": 3.52}, "neighbours": {"Ba1": "6 Si at 3.49 Å and 6 In at 3.85 Å", "Ba2": "6 In at 3.52 Å and 6 Si at 3.89 Å", "In": "3 Si at 2.66 Å and 6 Ba (3 at 3.52 and 3 at 3.85 Å)", "Si": "3 In at 2.66 Å and 6 Ba (3 at 3.49 and 3 at 3.89 Å)"}, "lowest_mixture_of_other_formulas": [{"formula": "BaIn2", "space_group": "Imma", "share_of_atoms": 0.5, "formation_energy_eV_per_atom": -0.655, "structure_is_from": "the Materials Project"}, {"formula": "BaSi2", "space_group": "Pnma", "share_of_atoms": 0.5, "formation_energy_eV_per_atom": -0.456, "structure_is_from": "the Materials Project"}], "energy_above_that_mixture_meV_per_atom": 70}, "structure": {"cell": {"a": 4.524, "c": 20.754}, "sites": [["Ba", "2a", 0, 0, 0], ["Ba", "2b", 0, 0, 0.25], ["In", "4f", "1/3", "2/3", 0.136], ["Si", "4f", "1/3", "2/3", 0.6112]], "relaxed_in": "r²SCAN", "before_relaxation": {"source": "a calculated one from the Alexandria database", "space_group": "P6_3/mmc", "cell": {"a": 4.547, "c": 20.814}, "sites": [["Ba", "2a", 0, 0, 0], ["Ba", "2b", 0, 0, 0.25], ["In", "4f", "1/3", "2/3", 0.1359], ["Si", "4f", "1/3", "2/3", 0.6101]]}}, "notes_on_the_results": {"notes": ["Another structure of this formula, one built by analogy with a form of BaAlSi, in space group P-6m2, lies 11 meV per atom above the crystal.", "No lower state came from starting with parallel or opposed spins."]}, "run_times": {"relaxation_and_ground_state": ["The learned potential PET-MAD, first guess at the structure, which DFT may not use (12 atoms): 9 s on 4 vCPUs (AMD EPYC).", "r²SCAN single point, 7 runs (12 atoms): from 25 s (128 k-points, light settings) to 59 s (128 k-points, spin-polarised, light settings) on 4 vCPUs (Intel Xeon), summing to 4.7 min.", "r²SCAN single point, 2 runs (24 atoms, 64 k-points, spin-polarised, light settings): 17 to 33 s each on 16 vCPUs (Intel Xeon).", "r²SCAN relaxation (12 atoms, 128 k-points, 4 steps): 10 s on 16 vCPUs (Intel Xeon).", "r²SCAN single point with band energies (12 atoms, 162 k-points, bands at 90 k-points): 13 s on 16 vCPUs (Intel Xeon).", "Together these used 39 vCPU-minutes."]}}